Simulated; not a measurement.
{"subject": "A step of wet etching: the W–N bond of WO₂(OH)–NHWO₂OH, attacked in water by HF₂⁻, with 3 further water molecules", "context": "The cluster is a free molecule that stands for one site of the oxidised surface of a nitride of W, with no lattice to hold it. A metal starts with at most four neighbours here, fewer than it has in many solids, and so may react far more easily than its film. Its levels include its uptake of water, which is taken to be fast, so they aren't like for like with a nonmetal's. It can take up only the case's own few waters, which it shares with any second metal, so it may still have too few. The etchant is met in buffered and dilute HF. Clusters and etchants are crossed systematically, so this needn't be a workable etch, and one step's rate isn't a film's etch rate.", "cluster_smiles": "[O]=[W](=[O])([OH])[NH:2][W:1](=[O])(=[O])[OH]", "etchant_smiles": "[F-:3].F", "numbered_atoms": "1 is the centre, 2 leaves it, and 3 or an atom like it attacks. Protons on N, O, S and halogens are free to move, so the names are of the starting forms.", "total_charge": -1, "method": {"search": "A learned potential (OrbMol-v2), with a correction for the solvent that we fitted to DFT, searched at random for the complexes, intermediates and saddles, with protons passing directly or by way of the other molecules. It kept only paths on which the named etchant breaks the named bond, though a water may bind the centre too, and which leave the cluster's other bonds whole. So an attack by another of the molecules, on another bond or on a capping group may be faster. It also left out structures with a further bridge to a metal, which can be much lower. Most of that search ran on a quicker network that we taught to copy the potential, which then refined the lowest. A second search tried more of the waters on each metal, and other ways of sharing them and their protons, at the minima and saddles of the likelier paths, and a third did so again at those that then seemed to decide the barrier. DFT converged those that seemed clearly lower, and ωB97M-V chose among them. B3LYP-D4 binds each of a metal's ligands about 10 kJ/mol more weakly than ωB97M-V. That, and its liking for H₃O⁺, were then allowed for in choosing those forms, the paths and the side wells. All structures are closed shells, so no path by way of radicals, or of the solid's own electrons and holes, was searched.", "structures_and_vibrations": "B3LYP-D4 in PySCF, in a C-PCM continuum of water with SMD's radii (but at least 2 Å for metals), then converged the lowest candidates, followed each saddle downhill to both its ends by relaxations in short steps, and gave the vibrations, by differences of its forces. Its basis is def2-SVP on H to F, and def2-TZVP on heavier atoms without the main groups' f functions, with diffuse functions on N, chalcogens and halogens. Every structure, vibration and energy here is from DFT or beyond. ", "energies": "Final energies are single points by PySCF, in the def2-TZVPD basis with density fitting, in SMD's continuum of water at 25 °C, with SMD18's radii for Br and I and at least 2 Å for each metal. Elements past Kr have def2's scalar-relativistic core potentials, and there is no other relativity, no spin–orbit coupling and no counterpoise correction. The second continuum is C-PCM, with 1.2 times the van der Waals radii (1.32 Å for H, and at least 2.4 Å for metals) and no surface tensions. The values in a vacuum are on the same structures. There most ions with two or more negative charges don't bind their last electrons, which only the basis holds in. CCSD(T) is a composite estimate of its basis limit in a vacuum, with ωB97M-V's solvation energy added: Hartree–Fock in quadruple zeta, MP2's correlation extrapolated from triple and quadruple zeta (both by PySCF), and Psi4's DLPNO-CCSD(T) less its local MP2 in triple zeta, with its normal cut-offs, but for a tight one on pairs and looser ones on triples. The bases are jun-cc-pV(n+d)Z for H, B to F and Al to Cl, cc-pwCVnZ for the d block, and aug-cc-pwCVnZ less its highest diffuse shell for the heavier p block, with core potentials from Cu on. The d block's outer cores and the heavier p block's d shells are correlated, and other cores are frozen. On 14 small reactions of ours, the local approximation was 0.014 eV (0.6% of their mean size) from canonical CCSD(T) on average, and at most 0.04 eV (3%), and bound every complex a little too weakly.", "charges_and_bond_orders": "Charges, Wiberg's bond orders (both in intrinsic atomic orbitals) and frontier levels are ωB97M-V's in SMD. Atoms are numbered by their lines in that point's own structure, and angles are in degrees.", "free_energies": "A free energy adds to each method's energy the zero-point and thermal terms of a rigid rotor and harmonic oscillator, with Grimme's free-rotor entropy for soft modes, at 1 mol/L. Each state is the lowest arrangement that was found for it, with no symmetry number or entropy of conformers, so values are for one bond. Changes of conformer and of hydrogen bonds, the moves of protons away from an intermediate's centre or within the reactants' and products' complexes, and a metal's uptake of water are all taken to be fast.", "barriers_and_rates": "The barrier is the largest rise in free energy along the path, from the separate reactants, their complex, or any intermediate that is reached before that rise's top. B3LYP-D4, with estimated thermal terms, judges which minima off the path are so reached. But where such a minimum seemed deep enough to raise the barrier, and its way in lay within about 30 kJ/mol of that top, ωB97M-V at 25 °C settles it for all methods. Every method's barrier is along the path that is lowest by ωB97M-V, which needn't be its own lowest. Rates are Eyring's, with no tunnelling or recrossing. The continuum is that of pure water at 25 °C at every temperature, which is a rough stand-in for a hot or concentrated bath, and its own entropy is counted in the energy. Bringing molecules together costs a gas's entropy here, so a barrier from the separate reactants probably grows too fast with temperature, by roughly 15 kJ/mol in 100 K, and these rates give no reliable activation energy."}, "known_errors": "These calculations missed their check against measurements, in every method. On 31 measured rates of molecules in water, ωB97M-V's barriers are 13 kJ/mol (17%) off on average, which is over a hundredfold in rate. It orders 49 of 53 clearly different pairs of molecules' rates rightly, but its differences are about as far off as the measured ones are large. Against 19 etch rates of Si, Ge and their compounds, each taken as one site's barrier, it's 27 kJ/mol (30%) off, and orders only 16 of 21 clear pairs rightly, so it doesn't predict selectivities. Its 22 activation energies are 30 kJ/mol (51%) too low on average. No molecule tested an oxidation, fluoride's attack on Si, or any bond of Si or Ge but Si–O, and nothing tested HfO₂, ZrO₂, a low-k film or any III–V compound but AlN. For metals, ωB97M-V's barriers are 15 kJ/mol (29%) too low on average for eight exchanges on dissolved Al and Ga. Against nine etch rates of metals' oxides they are 44 (54%) too low, and order only 8 of 14 clear pairs rightly. In our own tests, three new searches in place of the one, with an earlier and less thorough way of following them up, moved 102 barriers by 4 kJ/mol (6%) on average, 13 of them by over 10, and by at most 26. Converging and vibrating the structures again in a triple-zeta basis on every atom moved 21 smaller cases' barriers by 1.2 kJ/mol (1.4%) on average, and by at most 4. The forces leave out the grid's response. Adding it, on a finer grid, moved 34 structures' free energies by 0.3 kJ/mol on average (0.4% of a typical barrier), and by at most 3.", "separate_reactants": {"about": "The zero of every level is the cluster alone at 1 mol/L, and the etchant together with its waters at 1 mol/L, each in the continuum. Its metal has taken up no more water there, so the other levels include any that it then binds. The etchant's waters are arranged as in a further search, for forms with fewer hydrogen bonds, whose softer vibrations lower the free energy. ", "cluster": {"centre": "W6", "centre's_charge": 2.09, "centre's_neighbours": [{"atoms": "W6–N5", "group": "NH(W), which leaves", "length_ang": 1.965, "bond_order": 0.86, "charge": -1.01, "hydrogen_bonds_accepted": 0}, {"atoms": "W6–O7", "group": "O", "length_ang": 1.73, "bond_order": 1.67, "charge": -0.71, "hydrogen_bonds_accepted": 0, "angle_from_the_leaving_atom": 108}, {"atoms": "W6–O8", "group": "OH", "length_ang": 1.885, "bond_order": 0.89, "charge": -0.78, "hydrogen_bonds_accepted": 0, "angle_from_the_leaving_atom": 112}, {"atoms": "W6–O9", "group": "O", "length_ang": 1.725, "bond_order": 1.7, "charge": -0.7, "hydrogen_bonds_accepted": 0, "angle_from_the_leaving_atom": 108}], "highest_filled_eV": -10.733, "lowest_empty_eV": -0.063}, "etchant_with_its_waters": {"molecules": "HF₂⁻ + 3 H₂O", "highest_filled_eV": -11.33, "imaginary_modes_counted_as_real_per_cm": ["52i"]}}, "mechanism": "binding first: the metal takes a new group, beside its waters or in place of one, and the bond breaks afterwards", "lowest_path_found": [{"point": "the reactants' complex", "molecules": "W₂H₉NO₉ + HF₂⁻", "free_energy_at_25_C_kJ_per_mol": {"ωB97M-V": -47.8, "PBE0-D3(BJ)": -34.4, "r²SCAN-D4": -55.8, "LC-ωPBE-D3(BJ)": -50.9, "ωB97M-V in C-PCM": -84.0}, "energy_without_thermal_terms_by_ωB97M-V_kJ_per_mol": -147.0, "centre": "W6", "centre's_charge": 2.03, "centre's_neighbours": [{"atoms": "W6–N5", "group": "NH₂(W), which leaves", "length_ang": 2.154, "bond_order": 0.54, "charge": -0.93, "hydrogen_bonds_accepted": 0}, {"atoms": "W6–O7", "group": "OH", "length_ang": 1.925, "bond_order": 0.81, "charge": -0.81, "hydrogen_bonds_accepted": 0, "angle_from_the_leaving_atom": 152}, {"atoms": "W6–O8", "group": "O", "length_ang": 1.731, "bond_order": 1.71, "charge": -0.68, "hydrogen_bonds_accepted": 0, "angle_from_the_leaving_atom": 97}, {"atoms": "W6–O9", "group": "O", "length_ang": 1.738, "bond_order": 1.65, "charge": -0.7, "hydrogen_bonds_accepted": 1, "angle_from_the_leaving_atom": 95}, {"atoms": "W6–O12", "group": "OH₂", "length_ang": 2.272, "bond_order": 0.27, "charge": -0.76, "hydrogen_bonds_accepted": 0, "angle_from_the_leaving_atom": 78}, {"atoms": "W6–O13", "group": "OH₂", "length_ang": 2.334, "bond_order": 0.22, "charge": -0.76, "hydrogen_bonds_accepted": 0, "angle_from_the_leaving_atom": 77}], "imaginary_modes_counted_as_real_per_cm": ["32i"]}, {"point": "saddle 1", "what": "Between the two ends of its descents, W6–F11 forms and H24 moves from F11 to F10.", "unstable_mode_per_cm": "75i", "that_mode_mostly_changes": ["W6–F11"], "free_energy_at_25_C_kJ_per_mol": {"ωB97M-V": -28.2, "PBE0-D3(BJ)": -12.5, "r²SCAN-D4": -37.2, "LC-ωPBE-D3(BJ)": -31.5, "ωB97M-V in C-PCM": -68.0}, "energy_without_thermal_terms_by_ωB97M-V_kJ_per_mol": -130.5, "centre": "W6", "centre's_charge": 2.05, "centre's_neighbours": [{"atoms": "W6–N5", "group": "NH₂(W), which leaves", "length_ang": 2.224, "bond_order": 0.44, "charge": -0.94, "hydrogen_bonds_accepted": 0}, {"atoms": "W6–O7", "group": "O", "length_ang": 1.747, "bond_order": 1.61, "charge": -0.75, "hydrogen_bonds_accepted": 0, "angle_from_the_leaving_atom": 86}, {"atoms": "W6–O8", "group": "O", "length_ang": 1.73, "bond_order": 1.68, "charge": -0.71, "hydrogen_bonds_accepted": 0, "angle_from_the_leaving_atom": 96}, {"atoms": "W6–O9", "group": "OH", "length_ang": 1.942, "bond_order": 0.77, "charge": -0.84, "hydrogen_bonds_accepted": 0, "angle_from_the_leaving_atom": 157}, {"atoms": "W6–F11", "group": "FH", "length_ang": 2.973, "bond_order": 0.04, "charge": -0.59, "hydrogen_bonds_accepted": 0, "angle_from_the_leaving_atom": 73}, {"atoms": "W6–O14", "group": "OH", "length_ang": 1.98, "bond_order": 0.64, "charge": -0.85, "hydrogen_bonds_accepted": 1, "angle_from_the_leaving_atom": 81}], "other_changing_bonds": [{"atoms": "F10–H24", "length_ang": 1.305, "bond_order": 0.28}, {"atoms": "F11–H24", "length_ang": 1.029, "bond_order": 0.53}]}, {"point": "intermediate 1", "what": "an intermediate with the bond whole, and a new group other than water on the metal", "molecules": "W₂H₁₀NO₉F + F⁻", "free_energy_at_25_C_kJ_per_mol": {"ωB97M-V": -82.7, "PBE0-D3(BJ)": -60.1, "r²SCAN-D4": -88.7, "LC-ωPBE-D3(BJ)": -85.8, "ωB97M-V in C-PCM": -128.1}, "energy_without_thermal_terms_by_ωB97M-V_kJ_per_mol": -193.0, "centre": "W6", "centre's_charge": 2.08, "centre's_neighbours": [{"atoms": "W6–N5", "group": "NH₂(W), which leaves", "length_ang": 2.2, "bond_order": 0.47, "charge": -0.93, "hydrogen_bonds_accepted": 0}, {"atoms": "W6–O4", "group": "OH₂", "length_ang": 2.324, "bond_order": 0.23, "charge": -0.76, "hydrogen_bonds_accepted": 0, "angle_from_the_leaving_atom": 79}, {"atoms": "W6–O7", "group": "OH", "length_ang": 1.934, "bond_order": 0.79, "charge": -0.83, "hydrogen_bonds_accepted": 0, "angle_from_the_leaving_atom": 158}, {"atoms": "W6–O8", "group": "O", "length_ang": 1.733, "bond_order": 1.68, "charge": -0.71, "hydrogen_bonds_accepted": 0, "angle_from_the_leaving_atom": 91}, {"atoms": "W6–O9", "group": "O", "length_ang": 1.755, "bond_order": 1.55, "charge": -0.73, "hydrogen_bonds_accepted": 1, "angle_from_the_leaving_atom": 95}, {"atoms": "W6–F10", "group": "F", "length_ang": 2.009, "bond_order": 0.46, "charge": -0.65, "hydrogen_bonds_accepted": 0, "angle_from_the_leaving_atom": 78}]}, {"point": "saddle 2", "what": "Between the two ends of its descents, W6–N5 breaks.", "unstable_mode_per_cm": "61i", "that_mode_mostly_changes": ["N5–W6"], "free_energy_at_25_C_kJ_per_mol": {"ωB97M-V": -50.5, "PBE0-D3(BJ)": -41.5, "r²SCAN-D4": -64.2, "LC-ωPBE-D3(BJ)": -51.6, "ωB97M-V in C-PCM": -92.6}, "energy_without_thermal_terms_by_ωB97M-V_kJ_per_mol": -144.9, "centre": "W6", "centre's_charge": 2.12, "centre's_neighbours": [{"atoms": "W6–N5", "group": "NH₂(W), which leaves", "length_ang": 3.218, "bond_order": 0.04, "charge": -0.93, "hydrogen_bonds_accepted": 0}, {"atoms": "W6–O7", "group": "OH", "length_ang": 2.032, "bond_order": 0.55, "charge": -0.79, "hydrogen_bonds_accepted": 1, "angle_from_the_leaving_atom": 71}, {"atoms": "W6–O8", "group": "O", "length_ang": 1.729, "bond_order": 1.68, "charge": -0.71, "hydrogen_bonds_accepted": 0, "angle_from_the_leaving_atom": 174}, {"atoms": "W6–O9", "group": "OH", "length_ang": 1.906, "bond_order": 0.85, "charge": -0.83, "hydrogen_bonds_accepted": 0, "angle_from_the_leaving_atom": 81}, {"atoms": "W6–F10", "group": "F", "length_ang": 1.986, "bond_order": 0.49, "charge": -0.63, "hydrogen_bonds_accepted": 0, "angle_from_the_leaving_atom": 73}, {"atoms": "W6–O12", "group": "O", "length_ang": 1.758, "bond_order": 1.52, "charge": -0.76, "hydrogen_bonds_accepted": 1, "angle_from_the_leaving_atom": 78}]}, {"point": "the products' complex", "molecules": "WH₇NO₅ + WH₃O₄F₂⁻", "free_energy_at_25_C_kJ_per_mol": {"ωB97M-V": -156.9, "PBE0-D3(BJ)": -132.8, "r²SCAN-D4": -168.9, "LC-ωPBE-D3(BJ)": -159.2, "ωB97M-V in C-PCM": -210.6}, "energy_without_thermal_terms_by_ωB97M-V_kJ_per_mol": -261.7, "centre": "W6", "centre's_charge": 2.14, "centre's_neighbours": [{"atoms": "W6–N5", "group": "NH₃(W), which leaves", "length_ang": 6.17, "bond_order": 0, "charge": -0.81, "hydrogen_bonds_accepted": 0}, {"atoms": "W6–O7", "group": "O", "length_ang": 1.736, "bond_order": 1.66, "charge": -0.73, "hydrogen_bonds_accepted": 0}, {"atoms": "W6–O8", "group": "O", "length_ang": 1.759, "bond_order": 1.52, "charge": -0.74, "hydrogen_bonds_accepted": 1}, {"atoms": "W6–O9", "group": "OH", "length_ang": 1.96, "bond_order": 0.7, "charge": -0.82, "hydrogen_bonds_accepted": 1}, {"atoms": "W6–F10", "group": "F", "length_ang": 1.942, "bond_order": 0.58, "charge": -0.58, "hydrogen_bonds_accepted": 0}, {"atoms": "W6–F11", "group": "F", "length_ang": 2.003, "bond_order": 0.47, "charge": -0.65, "hydrogen_bonds_accepted": 0}, {"atoms": "W6–O13", "group": "OH₂", "length_ang": 2.353, "bond_order": 0.21, "charge": -0.76, "hydrogen_bonds_accepted": 0}]}], "barrier": {"at_25_C_kJ_per_mol": {"ωB97M-V": 32.2, "PBE0-D3(BJ)": 21.9, "r²SCAN-D4": 24.4, "LC-ωPBE-D3(BJ)": 34.2, "ωB97M-V in C-PCM": 35.5}, "range_over_the_methods_kJ_per_mol": 13.6, "that_range_as_percent_of_ωB97M-V's_barrier": 42, "by_ωB97M-V_it_runs": "from intermediate 1 to saddle 2", "its_parts_by_ωB97M-V_kJ_per_mol": {"energy_in_a_vacuum": 37.7, "the_continuum": 10.4, "zero_point_energy": -13.9, "thermal_enthalpy": 0.6, "minus_T_times_entropy": -2.5}, "the_same_rise_by_the_structures'_B3LYP-D4_kJ_per_mol": 18.8}, "rates": [{"celsius": 25, "barrier_by_ωB97M-V_kJ_per_mol": 32.2, "log10_of_the_rate_per_second_with_1_mol_per_L_of_etchant": {"ωB97M-V": 7.2, "PBE0-D3(BJ)": 9.0, "r²SCAN-D4": 8.5, "LC-ωPBE-D3(BJ)": 6.8, "ωB97M-V in C-PCM": 6.6}}, {"celsius": 80, "barrier_by_ωB97M-V_kJ_per_mol": 32.3, "log10_of_the_rate_per_second_with_1_mol_per_L_of_etchant": {"ωB97M-V": 8.1, "PBE0-D3(BJ)": 9.5, "r²SCAN-D4": 9.2, "LC-ωPBE-D3(BJ)": 7.8, "ωB97M-V in C-PCM": 7.6}}], "another_path": {"mechanism": "binding first: the metal takes a new group, beside its waters or in place of one, and the bond breaks afterwards", "points": ["the reactants' complex", "saddle 1", "intermediate 1", {"point": "saddle 3", "what": "Between the two ends of its descents, W6–F11 forms and H18 moves from F11 to O13.", "unstable_mode_per_cm": "61i", "that_mode_mostly_changes": ["W6–F11"], "free_energy_at_25_C_kJ_per_mol": {"ωB97M-V": -43.0, "PBE0-D3(BJ)": -33.7, "r²SCAN-D4": -55.2, "LC-ωPBE-D3(BJ)": -47.0, "ωB97M-V in C-PCM": -75.4}, "energy_without_thermal_terms_by_ωB97M-V_kJ_per_mol": -146.9, "centre": "W6", "centre's_charge": 2.08, "centre's_neighbours": [{"atoms": "W6–N5", "group": "NH₂(W), which leaves", "length_ang": 2.24, "bond_order": 0.41, "charge": -0.95, "hydrogen_bonds_accepted": 0}, {"atoms": "W6–O7", "group": "O", "length_ang": 1.743, "bond_order": 1.63, "charge": -0.74, "hydrogen_bonds_accepted": 0, "angle_from_the_leaving_atom": 144}, {"atoms": "W6–O8", "group": "O", "length_ang": 1.73, "bond_order": 1.67, "charge": -0.72, "hydrogen_bonds_accepted": 0, "angle_from_the_leaving_atom": 108}, {"atoms": "W6–O9", "group": "OH", "length_ang": 1.918, "bond_order": 0.82, "charge": -0.82, "hydrogen_bonds_accepted": 1, "angle_from_the_leaving_atom": 80}, {"atoms": "W6–F10", "group": "F", "length_ang": 1.945, "bond_order": 0.57, "charge": -0.58, "hydrogen_bonds_accepted": 0, "angle_from_the_leaving_atom": 77}, {"atoms": "W6–F11", "group": "FH", "length_ang": 2.842, "bond_order": 0.06, "charge": -0.58, "hydrogen_bonds_accepted": 0, "angle_from_the_leaving_atom": 69}], "other_changing_bonds": [{"atoms": "F11–H18", "length_ang": 1.037, "bond_order": 0.52}, {"atoms": "O13–H18", "length_ang": 1.368, "bond_order": 0.29}]}, {"point": "intermediate 2", "what": "an intermediate with the bond whole, and a new group other than water on the metal", "molecules": "W₂H₈NO₈F₂⁻ + H₂O", "free_energy_at_25_C_kJ_per_mol": {"ωB97M-V": -97.4, "PBE0-D3(BJ)": -73.7, "r²SCAN-D4": -103.5, "LC-ωPBE-D3(BJ)": -99.6, "ωB97M-V in C-PCM": -144.5}, "energy_without_thermal_terms_by_ωB97M-V_kJ_per_mol": -204.0, "centre": "W6", "centre's_charge": 2.12, "centre's_neighbours": [{"atoms": "W6–N5", "group": "NH₂(W), which leaves", "length_ang": 2.116, "bond_order": 0.6, "charge": -0.96, "hydrogen_bonds_accepted": 0}, {"atoms": "W6–O7", "group": "O", "length_ang": 1.752, "bond_order": 1.56, "charge": -0.73, "hydrogen_bonds_accepted": 1, "angle_from_the_leaving_atom": 95}, {"atoms": "W6–O8", "group": "O", "length_ang": 1.734, "bond_order": 1.68, "charge": -0.69, "hydrogen_bonds_accepted": 1, "angle_from_the_leaving_atom": 95}, {"atoms": "W6–O9", "group": "OH₂", "length_ang": 2.333, "bond_order": 0.22, "charge": -0.75, "hydrogen_bonds_accepted": 0, "angle_from_the_leaving_atom": 78}, {"atoms": "W6–F10", "group": "F", "length_ang": 2.003, "bond_order": 0.47, "charge": -0.64, "hydrogen_bonds_accepted": 0, "angle_from_the_leaving_atom": 82}, {"atoms": "W6–F11", "group": "F", "length_ang": 1.937, "bond_order": 0.6, "charge": -0.56, "hydrogen_bonds_accepted": 0, "angle_from_the_leaving_atom": 156}]}, {"point": "saddle 4", "what": "Between the two ends of its descents, W6–N5 breaks.", "unstable_mode_per_cm": "80i", "that_mode_mostly_changes": ["N5–W6"], "free_energy_at_25_C_kJ_per_mol": {"ωB97M-V": -69.7, "PBE0-D3(BJ)": -57.1, "r²SCAN-D4": -81.0, "LC-ωPBE-D3(BJ)": -69.0, "ωB97M-V in C-PCM": -109.9}, "energy_without_thermal_terms_by_ωB97M-V_kJ_per_mol": -167.9, "centre": "W6", "centre's_charge": 2.16, "centre's_neighbours": [{"atoms": "W6–N5", "group": "NH₂(W), which leaves", "length_ang": 3.246, "bond_order": 0.04, "charge": -0.93, "hydrogen_bonds_accepted": 0}, {"atoms": "W6–O7", "group": "O", "length_ang": 1.758, "bond_order": 1.5, "charge": -0.77, "hydrogen_bonds_accepted": 1, "angle_from_the_leaving_atom": 75}, {"atoms": "W6–O8", "group": "OH", "length_ang": 1.902, "bond_order": 0.86, "charge": -0.83, "hydrogen_bonds_accepted": 0, "angle_from_the_leaving_atom": 83}, {"atoms": "W6–O9", "group": "O", "length_ang": 1.727, "bond_order": 1.69, "charge": -0.7, "hydrogen_bonds_accepted": 0, "angle_from_the_leaving_atom": 175}, {"atoms": "W6–F10", "group": "F", "length_ang": 1.989, "bond_order": 0.49, "charge": -0.59, "hydrogen_bonds_accepted": 1, "angle_from_the_leaving_atom": 77}, {"atoms": "W6–F11", "group": "F", "length_ang": 1.969, "bond_order": 0.52, "charge": -0.62, "hydrogen_bonds_accepted": 0, "angle_from_the_leaving_atom": 69}]}, "the products' complex"], "barrier_at_25_C_kJ_per_mol": {"ωB97M-V": 39.7, "PBE0-D3(BJ)": 26.5, "r²SCAN-D4": 33.4, "LC-ωPBE-D3(BJ)": 38.8, "ωB97M-V in C-PCM": 52.7}}, "net_reaction": {"about": "That bond's reaction with the neutral reagent, between separate molecules in the continuum with no explicit water, each at 1 mol/L but for water, which is pure. The form of [NH2][W](=[O])(=[O])[OH] that is used has NH₃(W) and O(W) in place of the named form's NH₂(W) and OH(W), since none was found that is clearly lower by ωB97M-V. Against eight measured equilibria, ωB97M-V's net reactions are 28 kJ/mol (109%) too favourable for the four in which HF replaces a borate's OH, and 6 (47%) off on average for the rest. Against the NBS tables (Wagman et al., J. Phys. Chem. Ref. Data 11, Suppl. 2, 1982), ωB97M-V in SMD hydrates a lone HF 14 kJ/mol (43%) too weakly, and a water 4 kJ/mol (16%) too strongly, which by itself makes the side with HF too high.", "smiles": "F + [O]=[W](=[O])([OH])[NH][W](=[O])(=[O])[OH] >> [NH2][W](=[O])(=[O])[OH] + [O]=[W](=[O])([OH])[F]", "free_energy_at_25_C_kJ_per_mol": {"ωB97M-V": -63.7, "PBE0-D3(BJ)": -59.5, "r²SCAN-D4": -71.9, "LC-ωPBE-D3(BJ)": -65.6, "CCSD(T)": -66.0, "ωB97M-V in C-PCM": -56.6}, "energy_without_thermal_terms_by_ωB97M-V_kJ_per_mol": -64.3}, "other_saddles_or_held_points": {"about": "These are the structures' own B3LYP-D4 energies, with no thermal terms, above the reactants' complex. None is on the paths above.", "list": [{"between": ["an intermediate with the bond whole, and a new group other than water on the metal", "an intermediate with the bond whole, and a new group other than water on the metal"], "is_a_saddle": true, "energy_kJ_per_mol": 25.8, "changing_bonds_ang": ["W–F 3.43", "F–H 1.01", "O–H 1.43"]}, {"between": ["intermediate 2", "an intermediate with the bond whole, and a new group other than water on the metal"], "is_a_saddle": true, "energy_kJ_per_mol": 34.2, "changing_bonds_ang": ["N–H 1.36", "O–H 1.17"]}, {"between": ["an intermediate with the bond whole, and a new group other than water on the metal", "an intermediate with the bond whole, and a new group other than water on the metal"], "is_a_saddle": true, "energy_kJ_per_mol": 47.3, "changing_bonds_ang": ["O–H 1.54", "W–F 3.16", "F–H 1.22", "O–H 1.03", "O–H 1.14"]}, {"between": ["the reactants' complex", "an intermediate with the bond whole, and a new group other than water on the metal"], "is_a_saddle": true, "energy_kJ_per_mol": 52.3, "changing_bonds_ang": ["O–H 1.42", "W–F 2.66", "F–H 1.05", "F–H 1.01", "O–H 1.34"]}, {"between": ["the reactants' complex", "an intermediate with the bond whole, and a new group other than water on the metal"], "is_a_saddle": true, "energy_kJ_per_mol": 58.4, "changing_bonds_ang": ["W–F 2.79"]}, {"between": ["an intermediate with the bond whole, and a new group other than water on the metal", "an intermediate with the bond whole, and a new group other than water on the metal"], "is_a_saddle": true, "energy_kJ_per_mol": 61.5, "changing_bonds_ang": ["N–H 1.31", "O–H 1.02", "O–H 1.21"]}]}, "starts_in_the_search": 8545, "series": ["MO₂(OH)–NHMO₂OH, in which what changes is the element M", "WO₂(OH)–NHWO₂OH with each etchant"], "structures_ang": {"the separate cluster": ["O 1.040 -1.077 -1.860", "W 0.674 -1.656 -0.275", "O 2.083 -2.374 0.423", "O -0.694 -2.953 -0.305", "N 0.185 -0.097 0.815", "W -0.658 1.573 0.216", "O -1.735 1.180 -1.079", "O 0.614 2.803 -0.432", "O -1.555 2.213 1.544", "H -1.362 -2.948 -1.013", "H 0.420 -0.152 1.815", "H 0.988 3.489 0.150"], "the reactants' complex": ["O 0.276 0.738 -3.040", "W 0.808 1.798 -1.511", "O -0.199 3.191 -1.274", "O 2.289 2.505 -2.546", "N -0.695 0.461 -0.543", "W -0.338 -1.657 -0.374", "O 0.003 -3.239 0.668", "O -1.737 -2.168 -1.256", "O 0.938 -1.676 -1.554", "F -0.879 2.072 2.269", "F -0.363 -0.036 3.167", "O 1.102 -0.794 1.159", "O -1.807 -1.218 1.386", "O 1.774 1.474 -0.080", "H 2.130 2.711 -3.482", "H -1.573 0.563 -1.062", "H -0.875 0.869 0.381", "H -1.366 -0.811 2.184", "H 0.672 -0.523 2.017", "H 0.733 -3.216 1.308", "H -0.649 1.179 2.694", "H -2.232 -2.034 1.696", "H 1.523 0.029 0.798", "H 0.466 -0.218 -3.005"], "saddle 1": ["O 2.604 -1.386 1.088", "W 1.964 -0.904 -0.449", "O 3.236 0.025 -1.168", "O 0.040 -2.039 0.123", "N 0.942 0.802 0.390", "W -0.737 1.003 1.834", "O -0.065 2.576 2.189", "O -0.107 -0.107 3.001", "O -2.510 1.479 2.470", "F -1.685 0.982 -1.982", "F -1.387 2.743 -0.488", "O 2.126 -2.478 -1.556", "O 0.496 -0.364 -2.091", "O -1.645 -0.101 0.463", "H 0.136 -2.503 0.970", "H 1.707 1.285 0.876", "H -0.725 -1.398 0.246", "H 0.340 -1.091 -2.714", "H 0.709 1.442 -0.378", "H 1.482 -3.191 -1.416", "H -3.208 0.824 2.304", "H -0.356 0.171 -2.051", "H -1.823 0.210 -0.454", "H -1.534 2.019 -1.205"], "intermediate 1": ["O -1.698 -0.877 2.831", "W -0.426 0.054 2.110", "O 1.036 -0.691 2.664", "O 0.160 0.213 -2.266", "N -0.428 -1.057 0.239", "W 1.252 -1.485 -1.115", "O 2.189 -1.777 -2.782", "O 1.739 -2.826 -0.131", "O 2.248 -0.161 -0.538", "F -0.271 -2.398 -2.056", "F -0.724 2.257 -1.013", "O -0.604 1.637 3.198", "O -2.028 1.113 0.815", "O 0.798 1.509 0.888", "H -0.570 -0.114 -2.814", "H -0.747 -1.988 0.528", "H -2.546 1.746 1.339", "H -0.188 1.035 -1.794", "H -1.195 -0.700 -0.337", "H -0.004 2.375 3.005", "H -1.642 1.631 0.036", "H 1.846 -2.468 -3.371", "H 0.280 1.948 0.149", "H 1.523 1.024 0.416"], "saddle 2": ["O 1.001 -2.885 0.173", "W 1.757 0.936 -1.275", "O 3.412 -0.029 -1.389", "O 1.751 1.623 -2.867", "N -0.051 0.176 -1.404", "W -1.783 1.433 0.998", "O -2.542 -0.392 0.528", "O -2.860 2.031 2.212", "O -0.765 2.979 0.540", "F -2.769 1.790 -0.688", "F -1.605 -2.551 0.875", "O -0.515 0.575 1.863", "O 1.773 2.312 -0.183", "O 1.655 -0.345 0.598", "H 1.395 -3.533 0.778", "H -2.009 -1.597 0.724", "H 0.186 2.840 0.298", "H 0.904 -0.039 1.175", "H -0.632 0.314 -2.229", "H -3.197 -0.394 -0.187", "H -0.380 -0.604 -0.839", "H 1.499 -1.324 0.457", "H 3.723 -0.483 -0.588", "H 0.053 -2.834 0.430"], "the products' complex": ["O -0.836 0.621 1.617", "W 0.533 1.574 1.045", "O 0.122 3.216 1.449", "O 0.096 1.508 -0.827", "N 2.501 2.280 0.000", "W -1.630 -2.040 -1.534", "O -1.828 -2.409 -3.218", "O 0.109 -1.836 -1.358", "O -1.913 -0.101 -1.544", "F -1.725 -3.871 -0.893", "F -3.569 -2.046 -1.034", "O 1.806 1.291 2.493", "O -1.609 -1.785 0.805", "O 1.542 -0.466 0.417", "H -0.668 0.922 -1.078", "H 2.303 2.831 -0.839", "H 3.065 1.480 -0.299", "H 3.093 2.851 0.609", "H -2.828 0.211 -1.474", "H 2.534 0.654 2.440", "H -2.480 -1.939 1.203", "H -1.320 -0.883 1.125", "H 1.685 -1.084 1.152", "H 1.017 -0.980 -0.258"], "saddle 3": ["O -0.310 -3.127 -1.149", "W 0.738 -1.751 -1.308", "O 2.314 -2.144 -0.695", "O 0.341 0.210 -1.670", "N 0.042 -0.976 0.596", "W -2.119 -0.511 0.956", "O -3.222 0.357 1.988", "O -3.063 -1.446 -0.153", "O -1.633 0.995 -0.128", "F -1.737 -1.916 2.246", "F -0.452 0.723 2.899", "O 0.979 -1.844 -3.225", "O 0.025 2.561 1.435", "O 2.050 1.864 -0.218", "H 0.322 0.458 -2.607", "H 0.306 -1.681 1.290", "H -0.937 0.809 -0.822", "H -0.191 1.545 2.323", "H 0.601 -0.149 0.823", "H 1.545 -1.198 -3.677", "H -0.685 2.311 0.801", "H 0.854 2.351 0.922", "H 1.509 1.275 -0.795", "H 2.723 1.284 0.168"], "intermediate 2": ["O -3.317 1.314 -1.038", "W -1.883 0.395 -0.650", "O -1.671 -0.734 -1.981", "O -2.799 -0.749 0.649", "N -0.024 -0.685 0.368", "W 1.961 -0.792 -0.358", "O 1.784 0.565 -1.452", "O 2.665 -0.061 1.047", "O 0.770 -1.909 -2.025", "F 1.808 -2.665 0.337", "F 3.474 -1.587 -1.269", "O -0.589 1.720 -1.155", "O -1.594 1.636 1.298", "O 0.971 2.238 1.884", "H -2.330 -1.332 1.262", "H 0.028 -0.353 1.335", "H 0.655 -2.858 -1.855", "H -0.339 -1.656 0.444", "H -1.961 1.223 2.095", "H 0.337 1.419 -1.317", "H -0.649 1.878 1.514", "H 1.258 3.006 1.365", "H -0.147 -1.538 -2.131", "H 1.592 1.526 1.633"], "saddle 4": ["O 3.430 -0.144 -1.029", "W 2.166 0.689 0.151", "O 1.762 2.350 -0.257", "O 3.171 0.802 1.560", "N 0.662 -0.185 1.069", "W -1.902 1.767 0.678", "O -1.479 1.261 -0.952", "O -0.590 3.136 0.828", "O -3.342 2.711 0.555", "F -2.726 -0.018 0.975", "F -1.551 1.446 2.590", "O -1.873 -2.474 0.098", "O 0.833 0.093 -1.585", "O 0.205 -2.478 -1.685", "H -0.526 -2.507 -1.017", "H -0.057 0.525 -1.473", "H -0.009 -0.788 0.597", "H 0.683 -0.361 2.072", "H 0.913 -3.023 -1.309", "H -1.691 -2.981 0.903", "H 0.303 2.951 0.437", "H 0.646 -0.889 -1.673", "H 3.154 -0.285 -1.949", "H -2.181 -1.599 0.414"]}, "run_times": ["search by a learned potential (OrbMol-v2) plus a model of solvation (24 atoms): 643 s on 32 vCPUs (AMD EPYC).", "convergence of saddles, with the descents to their ends, by B3LYP-D4 in C-PCM water, in PySCF, 15 runs (24 atoms): 543 to 1,938 s each on 16 vCPUs (AMD EPYC, Intel Xeon).", "relaxation of the lowest candidates by B3LYP-D4 in C-PCM water, in PySCF, 9 runs (24 atoms): 554 to 788 s each on 16 vCPUs (AMD EPYC, Intel Xeon).", "search by a learned potential (OrbMol-v2) plus a model of solvation, 7 runs (8 to 24 atoms): 17 to 2,145 s each on 16 vCPUs (AMD EPYC).", "vibrations by B3LYP-D4 in C-PCM water, in PySCF, 9 runs (24 atoms): 571 to 1,352 s each on 32 vCPUs (AMD EPYC, Intel Xeon).", "def2-TZVPD single points in PySCF, in four functionals in SMD water, and in ωB97M-V also in C-PCM and a vacuum, 14 runs (24 atoms): 738 to 1,782 s each on 8 vCPUs (AMD EPYC, Intel Xeon).", "relaxation of the lowest candidates by B3LYP-D4 in C-PCM water, in PySCF (12 atoms): 436 s on 8 vCPUs (Intel Xeon).", "vibrations by B3LYP-D4 in C-PCM water, in PySCF (12 atoms): 219 s on 16 vCPUs (AMD EPYC).", "relaxation of the lowest candidates by B3LYP-D4 in C-PCM water, in PySCF, 8 runs (2 to 12 atoms): 12 to 130 s each on 4 vCPUs (AMD EPYC, Intel Xeon).", "vibrations by B3LYP-D4 in C-PCM water, in PySCF, 7 runs (2 to 12 atoms): 7 to 189 s each on 4 vCPUs (AMD EPYC, Intel Xeon).", "def2-TZVPD single points in PySCF, in four functionals in SMD water, and in ωB97M-V also in C-PCM and a vacuum, 7 runs (2 to 12 atoms): 11 to 592 s each on 4 vCPUs (AMD EPYC, Intel Xeon).", "search by a learned potential (OrbMol-v2) plus a model of solvation, 3 runs (2 to 8 atoms): 11 to 137 s each on 4 vCPUs (AMD EPYC)."]}